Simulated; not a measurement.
{"material": "Co(0001) on N-ended Ta₂N(0001) (ε-Fe₂N structure)", "family": "metal films on ceramics with which they would react", "design": {"metal": "Co(0001)", "substrate": "Ta2N(0001):N"}, "interface": "Co(0001) on N-ended Ta₂N(0001) (ε-Fe₂N structure)", "metal_structure": "hcp", "model": "A clean film on a clean face, at 0 K. It is strained to a common cell with at least six of its atoms to a layer, and never to a smaller one or a multiple of that, even where the two lattices match, so it usually meets the face at many different sites. The work of adhesion is the work to part them, or twice the metal's surface energy if that is less. The contact angle follows from it by the Young–Dupré equation.", "method": "r²SCAN+rVV10 with PAW at 450 eV, in the DFT code. The learned potential PET-MAD searched for the face's reconstruction and the film's placing, and DFT relaxed the lowest that it found, with the ceramic's lower half held and the film's outer layers rigid. There is no dipole correction. Each material's crystal and surface energy, and an insulator's band edges, were calculated once beforehand, and aren't among this design's timed runs.", "check_against_measurements": {"summary": "This method failed its check. On 45 pairs that would react, changes in the work of adhesion were 1.3 J/m² from those of liquid drops, mostly read at second hand, where 0.45 was allowed and predicting none gives 0.94. Under half of the large changes had the right sign. The drops' works were divided by 0.78, for temperature. A real drop lies on the products of its reaction, while this film lies on the unreacted crystal. The angle was not scored, and the height and any barrier are unchecked.", "properties": {}}, "known_limit": "The work to part is the strained film's, while the metal's surface energy is the unstrained one. The contact angle, the cap on the work of adhesion and any interface energy therefore mix the two, and may be biased where the strain changes the film's area by over 5%, as it does in this cell. The size of that bias wasn't calculated.", "warnings": ["This face's ending names its highest atoms, or an ionic crystal's highest cation, which needn't make up its whole outer plane.", "The pair was screened for reactions by a potential with no spin, which can miss this metal's."], "work_of_adhesion_J_per_m2": 2.76, "work_to_part_J_per_m2": 2.76, "work_to_part_before_sides_relax_J_per_m2": 3.48, "work_to_part_by_PET_MAD_J_per_m2": 3.49, "given_back_as_sides_relax_J_per_m2": {"film": 0.28, "ceramic": 0.43}, "contact_angle_degrees": 85, "metal_surface_energy_J_per_m2": 2.55, "ceramic_surface_energy_mean_of_both_faces_J_per_m2": 3.24, "first_layer_above_highest_ceramic_atom_angstrom": 1.36, "first_layer_to_nearest_ceramic_atom": {"Co–Ta": {"least_angstrom": 2.73, "mean_angstrom": 2.87, "film_atoms": 13, "film_atoms_near_the_least": 12, "near_means_within_angstrom": 0.35}, "Co–N": {"least_angstrom": 1.83, "mean_angstrom": 2.16, "film_atoms": 13, "film_atoms_near_the_least": 10, "near_means_within_angstrom": 0.35}}, "in_the_top_angstrom_of_a_cell_of_the_bare_face": "2 N and 3 Ta", "area_angstrom2": 72.4, "film_principal_strains": [0.029, 0.029], "angle_as_laid_between_film_shortest_in_plane_bond_and_face_shortest_repeat_degrees": 16.1, "k_mesh": [3, 3, 1], "crystals": ["Ta₂N is indexed in P-31m, with a = 5.279 Å, c = 4.921 Å, as DFT relaxed it. It started from the Materials Project's entry mp-1079438, which PET-MAD relaxed first."], "structure_relaxed_by_PET_MAD": {"cell_angstrom": [[-7.918, -4.572, 0.0], [0.0, -9.143, 0.0], [0.0, 0.0, 26.632]], "elements": ["Ta", "Ta", "Ta", "Ta", "Ta", "Ta", "Ta", "Ta", "Ta", "N", "N", "N", "Ta", "Ta", "Ta", "Ta", "Ta", "Ta", "Ta", "Ta", "Ta", "N", "N", "N", "N", "N", "N", "Ta", "Ta", "Ta", "Ta", "Ta", "Ta", "Ta", "Ta", "Ta", "N", "N", "N", "Ta", "Ta", "Ta", "Ta", "Ta", "Ta", "Ta", "Ta", "Ta", "N", "N", "N", "N", "N", "N", "Co", "Co", "Co", "Co", "Co", "Co", "Co", "Co", "Co", "Co", "Co", "Co", "Co", "Co", "Co", "Co", "Co", "Co", "Co", "Co", "Co", "Co", "Co", "Co", "Co", "Co", "Co", "Co", "Co", "Co", "Co", "Co", "Co", "Co", "Co", "Co", "Co", "Co", "Co", "Co", "Co", "Co", "Co", "Co", "Co", "Co", "Co", "Co", "Co", "Co", "Co", "Co"], "positions_angstrom": [[-3.557, -6.166, 5.5], [-0.917, -1.594, 5.5], [-6.196, -10.738, 5.5], [-0.918, -7.548, 5.501], [-6.197, -7.548, 5.501], [-3.558, -2.977, 5.501], [-3.436, -9.144, 5.504], [-0.796, -4.572, 5.504], [-6.075, -4.572, 5.504], [-7.918, -4.572, 6.625], [-5.278, -9.143, 6.625], [-2.639, -4.572, 6.625], [-4.405, -7.63, 7.87], [-1.766, -3.058, 7.87], [-7.045, -12.202, 7.87], [-1.766, -6.085, 7.87], [-7.045, -6.085, 7.87], [-4.405, -10.657, 7.87], [-1.748, -9.143, 7.868], [-7.027, -9.143, 7.868], [-4.387, -4.572, 7.868], [-2.64, -7.62, 9.115], [-0.0, -3.048, 9.115], [-5.279, -3.048, 9.115], [-5.279, -6.096, 9.115], [-2.64, -1.524, 9.115], [0.0, -6.096, 9.115], [-3.522, -6.105, 10.374], [-0.889, -1.532, 10.376], [-6.16, -10.667, 10.38], [-0.886, -7.615, 10.372], [-6.161, -7.61, 10.376], [-3.518, -3.049, 10.378], [-3.511, -9.143, 10.375], [-0.869, -4.577, 10.377], [-6.158, -4.574, 10.38], [-7.942, -13.702, 11.569], [-5.256, -9.127, 11.57], [-2.636, -4.598, 11.57], [-4.402, -7.625, 12.849], [-1.759, -3.097, 12.826], [-7.07, -12.2, 12.822], [-1.767, -6.088, 12.85], [-7.086, -6.07, 12.827], [-4.399, -10.634, 12.827], [-1.754, -9.14, 12.846], [-6.996, -9.113, 12.826], [-4.376, -4.588, 12.822], [-2.64, -7.618, 14.06], [-7.918, -7.617, 14.017], [-5.28, -3.049, 13.716], [-5.336, -6.104, 13.872], [-2.601, -10.711, 13.87], [-7.897, -10.609, 13.871], [-1.069, -1.834, 15.059], [-2.927, -3.832, 15.268], [-2.358, -6.22, 15.377], [-1.572, -8.558, 15.377], [-4.674, -5.442, 15.429], [-3.986, -8.067, 15.379], [-3.501, -10.46, 15.429], [-6.332, -7.293, 15.059], [-5.77, -9.757, 15.265], [-5.277, -12.186, 15.486], [-8.432, -9.148, 15.057], [-7.655, -11.513, 15.43], [-7.136, -4.688, 15.269], [-1.964, -10.078, 17.222], [-3.802, -2.714, 17.263], [-3.226, -5.121, 17.26], [-2.639, -7.612, 17.312], [-5.735, -4.482, 17.262], [-5.114, -6.964, 17.223], [-4.504, -9.365, 17.26], [-7.512, -6.244, 17.15], [-6.935, -8.65, 17.149], [-6.296, -11.069, 17.263], [-1.389, -3.374, 17.149], [-0.841, -5.795, 17.22], [-8.106, -12.922, 17.26], [-1.014, -1.986, 19.128], [-2.842, -3.744, 19.128], [-2.232, -6.206, 19.128], [-1.623, -8.667, 19.128], [-4.669, -5.502, 19.128], [-4.06, -7.964, 19.128], [-3.451, -10.426, 19.128], [-6.496, -7.26, 19.128], [-5.887, -9.722, 19.128], [-5.278, -12.184, 19.128], [-8.324, -9.019, 19.128], [-7.714, -11.48, 19.128], [-7.105, -4.799, 19.128], [-2.029, -10.074, 21.132], [-3.857, -2.689, 21.132], [-3.248, -5.15, 21.132], [-2.638, -7.612, 21.132], [-5.684, -4.447, 21.132], [-5.075, -6.909, 21.132], [-4.466, -9.37, 21.132], [-7.511, -6.206, 21.132], [-6.902, -8.667, 21.132], [-6.293, -11.129, 21.132], [-1.42, -3.392, 21.132], [-0.811, -5.854, 21.132], [-8.12, -12.887, 21.132]]}, "structure_relaxed_by_DFT": {"cell_angstrom": [[-7.918, -4.572, 0.0], [0.0, -9.143, 0.0], [0.0, 0.0, 26.632]], "elements": ["Ta", "Ta", "Ta", "Ta", "Ta", "Ta", "Ta", "Ta", "Ta", "N", "N", "N", "Ta", "Ta", "Ta", "Ta", "Ta", "Ta", "Ta", "Ta", "Ta", "N", "N", "N", "N", "N", "N", "Ta", "Ta", "Ta", "Ta", "Ta", "Ta", "Ta", "Ta", "Ta", "N", "N", "N", "Ta", "Ta", "Ta", "Ta", "Ta", "Ta", "Ta", "Ta", "Ta", "N", "N", "N", "N", "N", "N", "Co", "Co", "Co", "Co", "Co", "Co", "Co", "Co", "Co", "Co", "Co", "Co", "Co", "Co", "Co", "Co", "Co", "Co", "Co", "Co", "Co", "Co", "Co", "Co", "Co", "Co", "Co", "Co", "Co", "Co", "Co", "Co", "Co", "Co", "Co", "Co", "Co", "Co", "Co", "Co", "Co", "Co", "Co", "Co", "Co", "Co", "Co", "Co", "Co", "Co", "Co", "Co"], "positions_angstrom": [[-3.557, -6.166, 5.5], [-0.917, -1.594, 5.5], [-6.196, -10.738, 5.5], [-0.918, -7.548, 5.501], [-6.197, -7.548, 5.501], [-3.558, -2.977, 5.501], [-3.436, -9.144, 5.504], [-0.796, -4.572, 5.504], [-6.075, -4.572, 5.504], [-7.918, -4.572, 6.625], [-5.278, -9.143, 6.625], [-2.639, -4.572, 6.625], [-4.405, -7.63, 7.87], [-1.766, -3.058, 7.87], [-7.045, -12.202, 7.87], [-1.766, -6.085, 7.87], [-7.045, -6.085, 7.87], [-4.405, -10.657, 7.87], [-1.748, -9.143, 7.868], [-7.027, -9.143, 7.868], [-4.387, -4.572, 7.868], [-2.64, -7.62, 9.115], [-0.0, -3.048, 9.115], [-5.279, -3.048, 9.115], [-5.279, -6.096, 9.115], [-2.64, -1.524, 9.115], [0.0, -6.096, 9.115], [-3.522, -6.108, 10.372], [-0.89, -1.527, 10.37], [-6.156, -10.668, 10.364], [-0.89, -7.611, 10.374], [-6.158, -7.609, 10.37], [-3.522, -3.049, 10.363], [-3.507, -9.139, 10.374], [-0.871, -4.578, 10.368], [-6.159, -4.568, 10.363], [-7.935, -13.699, 11.548], [-5.256, -9.137, 11.549], [-2.644, -4.593, 11.546], [-4.39, -7.635, 12.836], [-1.755, -3.062, 12.761], [-7.051, -12.153, 12.783], [-1.777, -6.093, 12.831], [-7.052, -6.088, 12.762], [-4.362, -10.676, 12.786], [-1.75, -9.128, 12.837], [-7.025, -9.133, 12.765], [-4.425, -4.6, 12.78], [-2.637, -7.615, 14.032], [-7.916, -7.617, 13.874], [-5.28, -3.051, 13.705], [-5.322, -6.097, 13.845], [-2.611, -10.707, 13.845], [-7.903, -10.625, 13.843], [-1.006, -1.876, 15.139], [-2.854, -3.904, 15.337], [-2.323, -6.215, 15.507], [-1.577, -8.574, 15.505], [-4.759, -5.501, 15.548], [-3.993, -8.037, 15.51], [-3.396, -10.502, 15.55], [-6.4, -7.317, 15.14], [-5.729, -9.65, 15.338], [-5.272, -12.179, 15.539], [-8.413, -9.071, 15.143], [-7.659, -11.394, 15.551], [-7.233, -4.702, 15.337], [-1.958, -10.069, 17.362], [-3.84, -2.709, 17.396], [-3.278, -5.128, 17.396], [-2.63, -7.609, 17.432], [-5.703, -4.439, 17.395], [-5.1, -6.961, 17.364], [-4.457, -9.408, 17.398], [-7.481, -6.21, 17.231], [-6.915, -8.681, 17.231], [-6.269, -11.103, 17.397], [-1.419, -3.364, 17.23], [-0.837, -5.796, 17.364], [-8.077, -12.861, 17.397], [-1.008, -1.982, 19.363], [-2.835, -3.74, 19.363], [-2.226, -6.202, 19.363], [-1.617, -8.663, 19.363], [-4.662, -5.498, 19.363], [-4.053, -7.96, 19.363], [-3.444, -10.422, 19.363], [-6.49, -7.257, 19.363], [-5.88, -9.718, 19.363], [-5.271, -12.18, 19.363], [-8.317, -9.015, 19.363], [-7.708, -11.477, 19.363], [-7.099, -4.795, 19.363], [-2.023, -10.07, 21.367], [-3.85, -2.685, 21.367], [-3.241, -5.147, 21.367], [-2.632, -7.608, 21.367], [-5.677, -4.443, 21.367], [-5.068, -6.905, 21.367], [-4.459, -9.367, 21.367], [-7.505, -6.202, 21.367], [-6.896, -8.663, 21.367], [-6.286, -11.125, 21.367], [-1.414, -3.388, 21.367], [-0.804, -5.85, 21.367], [-8.114, -12.883, 21.367]]}, "notes_on_the_results": {"warnings": ["The ceramic's top, from which the height is taken, is at its highest N, and 0.30 Å above the bare face's. Of the atoms in its outer 1 Å, 5 of 6 N have risen by 0.11 to 0.30 Å. The rest have kept their heights within 0.1 Å.", "By PET-MAD's energies of known phases, these two would react, by 0.22 eV an atom. This is their contact before any new phase has grown."]}, "run_times": ["search of a film's placings with PET-MAD (106 atoms): 93 s on 16 vCPUs (AMD EPYC).", "r²SCAN+rVV10 relaxation of a slab (106 atoms): 843 s on 60 vCPUs (AMD EPYC).", "r²SCAN+rVV10 relaxation of a slab, 4 runs (52 to 54 atoms): 47 to 940 s each on 16 vCPUs (AMD EPYC, Intel Xeon)."]}